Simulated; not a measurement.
{"formula": "KCaF3", "space_group": "Pnma", "property": "refractive index and optical absorption", "method": {"name": "r²SCAN by independent particles, moved to HSE06's gap, without excitons, local fields, phonons or spin–orbit coupling", "program": "dft", "known_error": "In our tests on 54 crystals with direct gaps over 1.2 eV, it missed the refractive index measured below the gap by 3% on average, while Abbe numbers were about a quarter too high, and absorption near the edge was often only half the measured."}, "notes": ["The onsets rest on HSE06's gap, which is too narrow in such halides, and leave out excitons, which lower a real edge and so take back part of that error. In our tests on five, that gap lay from 1.5 eV under the measured edge of absorption to 0.3 above it.", "The remaining notes are on the crystal's structure and ground state.", "The gap of a halide in r²SCAN is typically 25 to 35% too narrow, by our tests."], "caution": "The crystal's structure or ground state is in some doubt; see the notes after the results.", "values": {"refractive_index_at_long_wavelengths": 1.41, "electronic_permittivity": 1.99, "refractive_index_at_589_nm": 1.42, "birefringence_at_long_wavelengths": 0.001, "birefringence_at_589_nm": 0.001, "abbe_number": 100, "onset_of_direct_absorption_at_1_per_μm_eV": 9.02, "onset_above_band_gap_eV": 0.05, "onset_of_direct_absorption_at_10_per_μm_eV": 9.71, "direct_absorption_at_589_nm_per_μm": 0, "efficiency_of_an_ideal_solar_cell_0.5_μm_thick_by_direct_absorption_percent": 0.0}, "measured": ["Measured: refractive index 1.388 (at 589 nm)."], "structure": {"cell": {"a": 6.227, "b": 8.697, "c": 6.113}, "sites": [["K", "4c", 0.0422, 0.25, 0.4891], ["Ca", "4a", 0, 0, 0], ["F", "4c", 0.4719, 0.25, 0.5831], ["F", "8d", 0.2096, 0.5443, 0.708]], "relaxed_in": "r²SCAN", "starting_structure": "a calculated one from the Materials Project"}, "ground_state": {"method": "r²SCAN", "program": "dft", "energy_above_hull_meV_per_atom": 1, "magnetic_order": "none"}, "notes_on_the_results": {"notes": ["Every transition is moved up by 1.31 eV, which makes the least direct gap 8.99 eV, as in HSE06. The band gap in HSE06 is 8.96 eV, and without phonons nothing is absorbed between the two.", "The transition across r²SCAN's least direct gap, at Γ, is allowed: its Kane energy 2|p|²/m is 5.64 eV, as a mean over polarisations (5.5 along a, 5.6 along b and 5.8 along c). That is summed over the 7 transitions within about 0.03 eV of the lowest.", "The polarisations' onsets lie close together: their spread, from where one reaches 1 per μm to where all do, is 0.02 eV.", "Up to 16 eV, the mean ε₂, smoothed, has peaks of 3.1 at 11.8 eV, 2.4 at 12.8 eV and 1.7 at 14.6 eV.", "The remaining notes are on the crystal's structure and ground state.", "Learned potentials relaxed some other structures of this formula and put them higher, and DFT didn't calculate them, so one may still be lower."]}, "run_times": {"this_property": ["HSE06 single point with band energies (20 atoms, 3×3×3 k-mesh, bands at 8 k-points): 53 s on 16 vCPUs (Intel Xeon).", "r²SCAN single point with independent-particle optics, 2 runs (20 atoms, 72 k-points): 46 s (1 k-point for the optics, 74 empty bands) and 14 min (103 empty bands) on 4 vCPUs (AMD EPYC).", "Together these used 73 vCPU-minutes."]}}